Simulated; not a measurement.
{"material": "A free film of α (corundum, R-3c) Al2O3 with (0001) faces, 8 layers of cations thick, at its crystal's own lattice, with 1 × (O replaced by 2 F) on each face of the cell", "series": ["A free film of α (corundum, R-3c) Al2O3 with (0001) faces, 8 layers of cations thick, at its crystal's own lattice, with both faces ended alike. What changes is the ending."], "method": "Plane-wave PAW DFT in VASP 6.6.1, with static nuclei and a 600 eV cutoff, on a neutral periodic film of Al16O22F4 with 14 Å of vacuum and a dipole correction. It was cut from the crystal's r²SCAN+rVV10 structure (indexed on a cell of 4.750, 4.750 and 12.963 Å at 90.0°, 90.0° and 120.0°), with a face of 4.750 × 4.750 Å at 60.0°. Energies are on a 3×3 k-mesh. Levels are on a 4×4 one with Γ, which can miss a band's edge, and so are HSE06's energies, as differences from r²SCAN+rVV10's. One-shot HSE06 is HSE06's energy and levels on r²SCAN+rVV10's orbitals, without self-consistency. There is no vibrational energy, substrate or electrode. The learned potential PET-MAD, with an electrostatic term of ours, relaxed 1067 arrangements of a face on 3 cuts of the crystal, with the inside held, and then 43 whole films. With its steps, r²SCAN+rVV10 relaxed 1 structure. No larger cell was searched, and no other phase unless the film fell into it. Every atom was free, with no symmetry. The other functionals' values are single points on that structure and on its crystal's. By our own marks, a film keeps its phase if at most a twentieth of its middle layers' bonds break, as few are new, and as vectors they lie within 0.35 Å of the crystal's on average. A bond that moves by over 1.2 Å counts as broken.", "known_errors": ["We have no measured energy for this sort of ending.", "The crystals' ionisation energies in HSE06, one-shot or self-consistent, against 9 from photoemission on oxides and GaN: 7% off on average (our mark is 10%), and 3 are too large in size; the changes between them are 71% off (mark 50%), and 24 of 27 go the right way. This missed our marks.", "A search with twice the effort, from another seed, found a lower form, by over 0.02 J/m², in 3 of 34 films with an ending or moved ions that keep their phase. The largest gain was 0.09 J/m², or 8% of their mean surface energy.", "The records give the forms so found, but a film with no such start may have missed as much.", "In PBEsol, Quantum ESPRESSO's energies for each area differ from VASP's by 1.1% on average, in 82 of our bare films.", "On average over the 27 of our bare Al2O3 films that had both, one-shot HSE06 differs from self-consistent HSE06 by 0.2% in the energy for each area, +0.06 eV (+0.8%) in the ionisation energy and -0.01 eV (-0.2%) in the gap."], "thickness_at_the_crystal's_density_nm": 1.73, "r²SCAN+rVV10_phase": "Of the 72 bonds that its middle has as cut, it has broken 0, and it has made 0 new. As vectors they lie 0.03 Å from the crystal's. The coordination there is 5.8. So it keeps its phase.", "energies": {"about": "The film's energy over that of its crystal and the gases, for the area of its two faces, so it's their mean. The cell takes up 4 HF and gives off 2 H2O, as free molecules at 0 K.", "surface_energy_J_per_m2": {"r²SCAN+rVV10": 0.205, "r²SCAN": -0.009, "PBEsol": 0.153, "LDA": 0.218, "one-shot HSE06": -0.031, "spread_as_percent_of_the_main_value": 121}, "the_compound's_usual_phase": "α (corundum, R-3c)", "the_film's_energy_over_that_phase's_crystal_and_the_gases_meV_per_cation": {"r²SCAN+rVV10": 31.3, "r²SCAN": -1.3, "PBEsol": 23.3, "LDA": 33.2, "one-shot HSE06": -4.8}, "coverage": "5.12 × (O replaced by 2 F) per nm²", "energy_of_the_change_from_the_bare_film_eV": {"for": "each (O replaced by 2 F)", "r²SCAN+rVV10": -2.372, "r²SCAN": -2.349, "PBEsol": -2.073, "LDA": -2.205, "one-shot HSE06": -2.165, "methods_agree_on_the_sign": "yes"}}, "r²SCAN+rVV10_stress": {"about": "The film's stress beyond its crystal's, as the mean of its two faces. It's positive where a face would shrink, and x is along the cell's first axis.", "surface_stress_N_per_m": {"xx": -1.11, "yy": -0.22, "xy": 0.92}}, "levels_eV": {"the_top's_vacuum_over_the_bottom's": {"r²SCAN+rVV10": 0.0, "r²SCAN": 0.0, "PBEsol": 0.0, "LDA": 0.0}, "about_the_edges": "Against the vacuum beside each face. The film's own edges are its last filled and first empty levels, wherever in the film they lie. The crystal's edges are those of the bulk, placed by the mean potential at the middle layers' cations, so they leave out surface states and confinement.", "the_film's_own_edges": {"r²SCAN+rVV10": {"top": {"ionisation_energy": 10.34, "electron_affinity": 3.62}, "bottom": {"ionisation_energy": 10.35, "electron_affinity": 3.62}, "gap": 6.73}, "one-shot HSE06": {"top": {"ionisation_energy": 11.23, "electron_affinity": 3.46}, "bottom": {"ionisation_energy": 11.23, "electron_affinity": 3.46}, "gap": 7.77}}, "the_crystal's_edges": {"r²SCAN+rVV10": {"top": {"ionisation_energy": 10.56, "electron_affinity": 3.37}, "bottom": {"ionisation_energy": 10.57, "electron_affinity": 3.38}, "gap": 7.19}, "one-shot HSE06": {"top": {"ionisation_energy": 11.37, "electron_affinity": 3.24}, "bottom": {"ionisation_energy": 11.38, "electron_affinity": 3.24}, "gap": 8.14}}, "change_in_the_crystal's_ionisation_energy_from_the_bare_film_as_the_faces'_mean": {"r²SCAN+rVV10": 3.8, "one-shot HSE06": 3.79, "methods_agree_on_the_sign": "yes"}}, "r²SCAN+rVV10_structure": {"about": "Coordinations are Hoppe's effective ones, with their weighted bond lengths. An anion's charge is Bader's, with its hydrogens'. A face's anions are those down to 1.2 Å under its outer layer of cations. As cut, each layer has cations at more than one height, and the spacings are between the layers' mean heights, not between single planes.", "space_group_within_0.05_A": "P-1", "its_cut_leaves_two_like_faces": true, "the_crystal": {"coordination": 5.8, "bond_A": 1.899, "bader_charge_e": 2.52, "anions": ["6 O on 4 cations at 1.91 Å, -1.68 e"]}, "layers_of_cations_from_the_top": {"coordination": [4.7, 5.8, 5.8, 5.8, 5.8, 5.8, 5.8, 4.7], "bond_A": [1.806, 1.898, 1.899, 1.898, 1.898, 1.899, 1.898, 1.806], "bader_charge_e": [2.51, 2.52, 2.52, 2.52, 2.52, 2.52, 2.52, 2.51]}, "spacings_between_them_A": [2.008, 2.221, 2.156, 2.158, 2.156, 2.221, 2.008], "their_changes_from_the_crystal's_percent": [-7.1, 2.8, -0.2, -0.1, -0.2, 2.8, -7.1], "each_face's_anions_and_any_foreign_ones_inside": {"top": ["1 F on 1 cation at 1.63 Å, -0.83 e", "1 F on 3 cations at 1.95 Å, -0.91 e", "2 O on 3 cations at 1.80 Å, -1.65 e"], "bottom": ["1 F on 1 cation at 1.63 Å, -0.83 e", "1 F on 3 cations at 1.95 Å, -0.91 e", "2 O on 3 cations at 1.80 Å, -1.65 e"]}, "cell_A": [[4.75, 0.0, 0.0], [2.375, 4.113, 0.0], [0.0, 0.0, 33.8]], "fractional_positions": {"F": "0.0236 0.9684 0.7923; 0.3229 0.6618 0.7236; 0.6771 0.3333 0.2764; 0.9763 0.0272 0.2077", "Al": "0.9599 0.0232 0.7449; 0.3252 0.3115 0.6967; 0.6801 0.6605 0.6877; 0.9972 0.9982 0.6351; 0.3335 0.3322 0.6203; 0.6661 0.6642 0.5711; 0.0003 0.9972 0.5568; 0.3332 0.3311 0.5071; 0.6667 0.6643 0.4929; 0.9997 0.9981 0.4432; 0.3338 0.3310 0.4289; 0.6665 0.6630 0.3797; 0.0028 0.9971 0.3649; 0.3199 0.3346 0.3123; 0.6748 0.6836 0.3033; 0.0401 0.9718 0.2551", "O": "0.6489 0.9844 0.7226; 0.9751 0.3452 0.7218; 0.6333 0.3364 0.6602; 0.0278 0.6342 0.6597; 0.3378 0.0099 0.6596; 0.9995 0.3037 0.5960; 0.6933 0.9980 0.5960; 0.3045 0.6914 0.5955; 0.3603 0.9709 0.5320; 0.9725 0.6642 0.5320; 0.6668 0.3577 0.5319; 0.3331 0.6377 0.4680; 0.0275 0.3312 0.4680; 0.6396 0.0244 0.4680; 0.6955 0.3039 0.4045; 0.3067 0.9973 0.4040; 0.0005 0.6915 0.4040; 0.6623 0.9852 0.3404; 0.9722 0.3610 0.3402; 0.3666 0.6589 0.3398; 0.0249 0.6498 0.2782; 0.3511 0.0107 0.2774"}}, "run_times": ["a crystal's r²SCAN+rVV10 relaxation in VASP, with steps from PET-MAD (10 atoms): 409 s on 8 vCPUs (AMD EPYC).", "a search of the faces with the learned potential PET-MAD, 10 runs (40 to 42 atoms): 95 to 226 s each on 16 vCPUs (AMD EPYC, Intel Xeon).", "a film's r²SCAN+rVV10 relaxation in VASP, with steps from PET-MAD, 2 runs (40 to 42 atoms): 428 to 602 s each on 16 vCPUs (AMD EPYC, Intel Xeon).", "relaxations with the learned potential PET-MAD, 3 runs (40 to 42 atoms): 17 to 37 s each on 8 vCPUs (AMD EPYC, Intel Xeon).", "a film's single points in VASP, in r²SCAN+rVV10, r²SCAN, PBEsol and the LDA, with Bader's charges by critic2, 2 runs (40 to 42 atoms): 370 to 476 s each on 16 vCPUs (AMD EPYC).", "a film's one-shot HSE06 single point in VASP, after one in r²SCAN+rVV10, 2 runs (40 to 42 atoms): 547 to 783 s each on 16 vCPUs (AMD EPYC).", "a crystal's single points in VASP, in r²SCAN+rVV10, r²SCAN, PBEsol and the LDA, with Bader's charges by critic2, 2 runs (10 atoms): 139 to 185 s each on 8 vCPUs (AMD EPYC).", "a crystal's one-shot HSE06 single point in VASP, after one in r²SCAN+rVV10 (10 atoms): 135 s on 16 vCPUs (AMD EPYC).", "a crystal's one-shot HSE06 single point in VASP, after one in r²SCAN+rVV10 (10 atoms): 212 s on 8 vCPUs (AMD EPYC).", "a molecule's r²SCAN+rVV10 relaxation in VASP, and its single points in the other functionals, 2 runs (2 to 3 atoms): 457 to 496 s each on 16 vCPUs (AMD EPYC)."]}